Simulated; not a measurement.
{"material": "amorphous SiO₂/largely crystalline HfO₂ with an oxide layer of 50% Dy and 50% La, at 3.6×10¹⁴ cations/cm²", "family": "thinner and thicker dipole layers between amorphous silica and largely crystalline hafnia", "design": {"dopant": "La", "codopant": "Dy", "share": 50, "cations": 4}, "added_cations_1e14_per_cm2": {"Dy": 1.81, "La": 1.81}, "method": "Learned potentials made this structure. NEP89 quenched the two films, and PET-MAD relaxed them, and then, with every mass set to 25 u, melted the middle of the stack at 5000 K, held it at 3200 K for 4.5 ps, cooled it to 1400 K in 9 ps and then to 100 K, and relaxed it. r²SCAN in our DFT code at 500 eV (PAW, Γ point, dipole correction) then relaxed it for up to 12 steps, towards 0.12 eV/Å. Atoms tagged 0 stayed where the potentials put them, and those tagged 2 moved as one body. The undoped stacks' and crystalline oxides' values were calculated beforehand in our DFT code, with the same PAW files. A threshold shift is the vacuum step of a blank, which is the same stack with a layer of HfO₂, less this stack's. The learned potential is poor for open 4f shells, so it melted Y in place of Dy, and only the DFT relaxation tells the two apart. There Dy is trivalent, with its 4f electrons held in the core, so their levels are left out of the gap. The blank's layer has as many cations as this one. What HSE06 adds to the blank is taken from a blank with eight. No cell was tested for whether bonds still join the silica to the hafnia.", "check_against_measurements": "At this dose the method failed its check. With La, Al and Y, mean shifts from the blank were 0.165 V off, where predicting no shift gives 0.166, though the three came out in the measured order. From the stack with no layer, which wasn't the check's zero, they were 0.05 V off. The measured values were interpolated or scaled from other doses, and the other elements and quantities are unchecked at this one. Measured with Dy alone, in other stacks: about −0.25 V from a 1 nm cap, of which an unknown share reached the interface (Van Elshocht et al., Journal of Vacuum Science and Technology B 27, 209, 2009). Measured with La alone, in other stacks: −55 mV for each 10¹⁴/cm² (Suarez-Segovia et al., IEEE Electron Device Letters), and −0.35 V from a cap of unknown dose (Sato et al., VLSI Symposium 2008).", "limits": "There is no silicon channel, gate metal or fixed charge, and the layer was put at the interface by hand. The potentials have no explicit long-range electrostatics. PET-MAD's energies favour large dipoles more than r²SCAN's do, so it probably exaggerates differences between layers. The slab's free faces can set its gap. The melt's height is fixed by an assumed volume for each oxide, which the added thickness mostly repeats.", "note": "This is one small glass. Its step scatters from glass to glass by 0.6 to 1.2 V, depending on the layer, so only the mean of many is a prediction. A state's shares are as our DFT code divides it among the atoms, and another division would give other shares.", "caution": "Some of these results are doubtful; see the notes after them.", "zero_of_the_shifts": "The blank only adds HfO₂ to HfO₂, which should shift nothing, yet its vacuum step lies 0.21 ± 0.05 V from that of the stack with no layer, for an unknown cause. So the zero of these shifts is unsure by about that much, and those from the blank were mostly more negative than the measured ones.", "threshold_shift_of_all_cells_V": {"mean": -0.312, "standard_error": 0.072, "cells": 128, "mean_from_the_stack_with_no_layer": -0.099}, "r2SCAN": {"vacuum_step_hafnia_less_silica_eV": -0.957, "slab_gap_eV": 4.338, "highest_filled_state_shares": {"O": 0.93, "Si": 0.01, "Hf": 0.03, "Dy": 0.01, "La": 0.02}, "lowest_empty_state_shares": {"O": 0.4, "Si": 0.0, "Hf": 0.6, "Dy": 0.0, "La": 0.0}, "threshold_shift_V": -0.291, "largest_force_left_eV_per_angstrom": 0.105, "dopants": {"Dy": {"effective_coordination_number": 4.5, "oxygen_bond_angstrom": 2.248, "share_of_its_oxygens_on_Si": 0.5, "share_of_its_oxygens_on_Hf": 0.8}, "La": {"effective_coordination_number": 4.77, "oxygen_bond_angstrom": 2.385, "share_of_its_oxygens_on_Si": 0.3, "share_of_its_oxygens_on_Hf": 0.7}}, "Si_O_Si_bridges": 44, "oxygens_on_one_Si": 8, "O_O_bonds": 0}, "structure_from_the_learned_potentials": {"cell_angstrom": [10.5, 10.5, 28.0], "elements": "O O O O O O O O O O Si O O Si O Si O Si Si Si O O Si O Si Si O O O O O O O O O Si Si Si Si O O O O Si Si Si Si O O O O O O Si O Si Si Si O Si Si O O O Si O O O O O O O Hf O O Hf O O O Hf Hf O Hf O Hf Hf Hf Hf O Hf O O Hf O O O Hf Hf Hf O O O O O O O O O O O O Hf Hf O Hf Hf O O O Hf O O Hf O O O O O Hf O O O O O O Hf O O Hf O O O O Hf O O O O Dy La Dy O O La", "tags": "0000001010011001100101110011100000010111111100110101001010111010101111111112112222111122112121221122222111122212112212111111212121221221221122221111111111", "positions_angstrom": [[5.554, 1.892, 6.227], [6.562, 4.452, 5.718], [10.26, 9.547, 7.664], [0.335, 1.472, 8.783], [4.855, 10.169, 7.591], [3.696, 0.195, 5.25], [8.709, 4.994, 14.683], [0.95, 10.071, 5.337], [2.066, 7.641, 15.255], [6.982, 8.707, 7.692], [5.445, 3.518, 6.521], [3.264, 9.849, 14.177], [4.645, 1.294, 11.574], [2.313, 3.588, 6.154], [0.058, 5.784, 7.93], [3.536, 7.254, 9.672], [0.145, 4.075, 12.766], [0.138, 5.9, 6.315], [1.889, 1.726, 8.386], [1.781, 9.333, 11.139], [4.656, 7.613, 8.496], [2.233, 6.649, 8.942], [3.365, 8.642, 15.165], [7.676, 3.624, 9.832], [2.177, 0.62, 5.71], [10.296, 10.442, 8.992], [5.653, 4.167, 11.594], [0.729, 8.521, 12.075], [8.164, 4.563, 12.21], [8.821, 9.131, 5.633], [3.919, 3.954, 6.063], [5.776, 3.847, 8.111], [0.394, 7.495, 5.965], [2.238, 0.575, 7.319], [6.264, 9.827, 5.451], [6.074, 1.012, 12.344], [7.304, 8.705, 6.078], [3.087, 1.503, 11.172], [0.85, 5.905, 9.364], [9.695, 6.561, 12.843], [8.808, 10.42, 9.743], [6.497, 5.898, 9.983], [3.085, 8.548, 10.573], [1.582, 4.246, 11.962], [7.601, 5.665, 6.161], [6.919, 4.729, 8.915], [7.697, 9.584, 10.654], [2.274, 0.236, 11.798], [7.612, 5.646, 7.783], [4.09, 6.181, 10.724], [9.173, 5.46, 5.714], [8.57, 8.353, 11.262], [2.057, 3.175, 7.702], [10.387, 9.056, 6.121], [0.915, 9.716, 9.854], [5.102, 0.3, 6.107], [5.542, 5.788, 11.322], [5.566, 8.991, 8.457], [1.251, 4.659, 10.384], [9.955, 7.582, 11.619], [7.178, 3.612, 11.396], [7.103, 7.134, 5.624], [2.475, 5.181, 12.887], [1.957, 2.213, 5.288], [9.369, 4.996, 13.177], [1.336, 4.87, 5.804], [6.24, 9.351, 9.902], [5.968, 6.584, 12.636], [2.404, 2.773, 11.938], [10.377, 6.829, 10.257], [2.938, 1.618, 9.594], [7.169, 2.136, 11.965], [4.98, 3.1, 17.004], [5.703, 0.945, 13.894], [8.591, 4.412, 18.46], [1.355, 7.163, 21.217], [4.501, 3.608, 15.102], [8.239, 1.28, 19.08], [8.354, 5.797, 22.693], [10.105, 4.498, 22.322], [4.857, 1.914, 21.22], [4.857, 5.794, 22.689], [10.255, 5.584, 18.562], [7.976, 8.188, 15.194], [1.425, 3.038, 17.25], [8.4, 8.066, 17.143], [6.603, 9.747, 22.319], [6.607, 4.501, 22.32], [8.454, 2.144, 15.111], [6.372, 0.467, 18.628], [6.603, 8.274, 20.927], [1.395, 4.388, 18.906], [1.354, 1.912, 21.221], [1.425, 6.946, 19.076], [1.353, 8.603, 22.742], [8.352, 0.545, 22.697], [4.996, 8.092, 17.521], [10.095, 0.612, 18.526], [10.102, 9.748, 22.32], [3.106, 3.024, 20.936], [10.105, 3.024, 20.934], [8.352, 8.604, 22.739], [4.858, 3.354, 22.746], [6.731, 9.313, 17.454], [1.306, 9.732, 18.326], [4.972, 6.878, 19.128], [3.138, 4.221, 17.12], [4.851, 0.545, 22.692], [10.105, 8.274, 20.93], [3.104, 8.275, 20.93], [3.141, 1.62, 16.927], [8.354, 7.162, 21.215], [3.235, 5.418, 18.732], [10.241, 7.155, 17.117], [4.854, 7.162, 21.215], [3.106, 4.498, 22.322], [1.435, 1.671, 19.027], [1.355, 5.793, 22.69], [6.618, 6.739, 17.02], [6.807, 5.402, 18.562], [6.781, 4.107, 16.781], [3.254, 6.8, 17.302], [1.564, 8.002, 17.311], [4.702, 9.641, 18.854], [8.355, 3.355, 22.747], [9.281, 9.845, 17.22], [10.102, 5.745, 20.734], [6.112, 1.382, 16.847], [8.355, 1.912, 21.222], [4.778, 1.711, 19.061], [1.354, 3.352, 22.75], [3.097, 0.496, 20.736], [5.048, 4.369, 18.69], [3.105, 5.747, 20.736], [10.1, 0.496, 20.737], [3.08, 0.361, 18.509], [4.854, 8.602, 22.743], [6.602, 0.496, 20.736], [8.758, 3.611, 16.317], [8.362, 6.968, 19.013], [1.352, 0.544, 22.694], [6.606, 5.746, 20.732], [6.607, 3.025, 20.933], [3.103, 9.75, 22.32], [7.047, 10.231, 12.018], [0.079, 4.584, 16.75], [3.322, 9.291, 16.768], [10.094, 2.095, 17.212], [6.719, 6.574, 14.629], [3.317, 1.622, 14.389], [2.739, 5.074, 15.01], [1.73, 3.138, 15.197], [4.803, 7.822, 15.31], [7.492, 0.235, 15.226]]}, "structure_after_r2SCAN": {"cell_angstrom": [10.5, 10.5, 28.0], "elements": "O O O O O O O O O O Si O O Si O Si O Si Si Si O O Si O Si Si O O O O O O O O O Si Si Si Si O O O O Si Si Si Si O O O O O O Si O Si Si Si O Si Si O O O Si O O O O O O O Hf O O Hf O O O Hf Hf O Hf O Hf Hf Hf Hf O Hf O O Hf O O O Hf Hf Hf O O O O O O O O O O O O Hf Hf O Hf Hf O O O Hf O O Hf O O O O O Hf O O O O O O Hf O O Hf O O O O Hf O O O O Dy La Dy O O La", "tags": "0000001010011001100101110011100000010111111100110101001010111010101111111112112222111122112121221122222111122212112212111111212121221221221122221111111111", "positions_angstrom": [[5.554, 1.892, 6.227], [6.562, 4.452, 5.718], [10.26, 9.547, 7.664], [0.335, 1.472, 8.783], [4.855, 10.169, 7.591], [3.696, 0.195, 5.25], [9.021, 4.959, 14.67], [0.95, 10.071, 5.337], [2.657, 7.61, 15.09], [6.982, 8.707, 7.692], [5.445, 3.518, 6.521], [3.738, 9.826, 13.936], [4.641, 1.12, 11.602], [2.313, 3.588, 6.154], [0.058, 5.784, 7.93], [3.554, 7.202, 9.664], [0.266, 4.044, 12.642], [0.138, 5.9, 6.315], [1.889, 1.726, 8.386], [1.741, 9.258, 11.141], [4.656, 7.613, 8.496], [2.294, 6.564, 8.89], [3.907, 8.672, 14.98], [7.794, 3.685, 9.781], [2.177, 0.62, 5.71], [10.296, 10.442, 8.992], [5.71, 4.075, 11.491], [0.681, 8.443, 12.08], [8.187, 4.235, 12.346], [8.821, 9.131, 5.633], [3.919, 3.954, 6.063], [5.776, 3.847, 8.111], [0.394, 7.495, 5.965], [2.238, 0.575, 7.319], [6.264, 9.827, 5.451], [6.149, 0.9, 12.24], [7.304, 8.705, 6.078], [3.095, 1.393, 11.168], [0.922, 5.817, 9.324], [9.496, 6.457, 12.713], [8.801, 10.428, 9.723], [6.53, 5.899, 9.986], [3.033, 8.464, 10.569], [1.717, 4.187, 11.88], [7.601, 5.665, 6.161], [6.919, 4.729, 8.915], [7.72, 9.539, 10.603], [2.231, 0.164, 11.787], [7.612, 5.646, 7.783], [4.142, 6.141, 10.71], [9.173, 5.46, 5.714], [8.589, 8.269, 11.106], [2.057, 3.175, 7.702], [10.387, 9.056, 6.121], [0.873, 9.669, 9.865], [5.102, 0.3, 6.107], [5.581, 5.716, 11.314], [5.566, 8.991, 8.457], [1.358, 4.549, 10.293], [9.94, 7.499, 11.55], [7.228, 3.497, 11.305], [7.103, 7.134, 5.624], [2.618, 5.155, 12.752], [1.957, 2.213, 5.288], [9.461, 4.855, 13.109], [1.336, 4.87, 5.804], [6.237, 9.378, 9.892], [6.025, 6.441, 12.655], [2.494, 2.703, 11.916], [10.484, 6.718, 10.267], [2.941, 1.555, 9.59], [7.168, 1.934, 11.548], [5.467, 3.132, 16.842], [5.998, 1.073, 13.814], [9.1, 4.434, 18.357], [1.914, 7.175, 21.048], [4.977, 3.643, 14.938], [8.79, 1.312, 18.9], [8.914, 5.81, 22.524], [10.665, 4.51, 22.152], [5.417, 1.926, 21.051], [5.417, 5.807, 22.52], [10.755, 5.63, 18.395], [8.496, 8.278, 15.002], [1.933, 3.111, 17.12], [8.951, 8.094, 16.942], [7.163, 9.759, 22.15], [7.167, 4.514, 22.151], [8.957, 2.108, 14.996], [6.923, 0.499, 18.452], [7.163, 8.286, 20.758], [1.912, 4.438, 18.752], [1.914, 1.924, 21.052], [1.961, 6.984, 18.898], [1.913, 8.615, 22.573], [8.912, 0.557, 22.527], [5.548, 8.142, 17.348], [10.65, 0.625, 18.372], [10.662, 9.761, 22.151], [3.665, 3.036, 20.766], [10.665, 3.036, 20.764], [8.911, 8.616, 22.57], [5.418, 3.366, 22.577], [7.3, 9.346, 17.295], [1.874, 9.766, 18.174], [5.571, 6.907, 18.951], [3.633, 4.304, 16.938], [5.411, 0.557, 22.523], [10.665, 8.286, 20.761], [3.664, 8.287, 20.761], [3.654, 1.685, 16.771], [8.914, 7.174, 21.045], [3.753, 5.475, 18.56], [10.791, 7.185, 16.922], [5.414, 7.175, 21.046], [3.666, 4.51, 22.153], [1.99, 1.711, 18.87], [1.915, 5.806, 22.521], [7.159, 6.754, 16.81], [7.307, 5.428, 18.4], [7.278, 4.076, 16.705], [3.817, 6.897, 17.177], [2.098, 8.046, 17.142], [5.241, 9.677, 18.664], [8.915, 3.367, 22.577], [9.86, 9.838, 17.097], [10.662, 5.758, 20.565], [6.612, 1.396, 16.679], [8.915, 1.924, 21.052], [5.323, 1.738, 18.894], [1.914, 3.364, 22.58], [3.657, 0.508, 20.566], [5.536, 4.402, 18.53], [3.664, 5.759, 20.566], [10.66, 0.508, 20.567], [3.625, 0.407, 18.353], [5.414, 8.615, 22.574], [7.162, 0.509, 20.566], [9.238, 3.558, 16.247], [8.91, 6.993, 18.823], [1.911, 0.556, 22.525], [7.166, 5.758, 20.563], [7.167, 3.037, 20.763], [3.663, 9.762, 22.151], [7.113, 10.082, 12.04], [0.525, 4.594, 16.62], [3.844, 9.356, 16.554], [10.649, 2.089, 17.053], [7.216, 6.648, 14.463], [3.661, 1.623, 14.304], [3.267, 5.107, 14.801], [2.183, 3.23, 15.058], [5.385, 7.934, 15.158], [7.882, 0.244, 14.989]]}, "notes_on_the_results": {"known_limit": "Where our DFT code holds a lanthanide's 4f shell in the core, it uses pslibrary's PAW files with an added f projector. That projector was set by agreement with VASP, so a repeat in VASP isn't wholly independent. "}, "run_times": ["melt and quench of 2 cells with the learned potential PET-MAD, 64 runs (154 atoms): 1,974 to 5,751 s each on 4 vCPUs (AMD EPYC, Intel Xeon).", "r²SCAN relaxation in our DFT code, 128 runs (154 atoms): 101 to 719 s each on 16 vCPUs (AMD EPYC, Intel Xeon).", "HSE06 single point in our DFT code, 4 runs (154 atoms): 476 to 935 s each on 16 vCPUs (AMD EPYC, Intel Xeon)."]}